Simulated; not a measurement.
{"formula": "V2OF7", "space_group": "Cm", "property": "relaxed structure and formation energy", "method": {"name": "r²SCAN+U+rVV10 (U = 1 eV on V)", "program": "dft", "known_error": "On oxides and halides with a U in our tests, it missed measured formation enthalpies by 0.03 eV per atom and volumes by 2% on average; but in 131 F-rich crystals, r²SCAN+rVV10, mostly without a U, made every volume smaller than the measured one, by 6% on average. Its competing phases and elements may have used any of our builds. Put on one zero, their energies agreed within 0.13 meV per atom in nine of ten, but about one magnetic run in fifty ended in another state."}, "notes": ["The energies of the metals with a U, and of O₂, F₂ and Cl₂, each have a shift that is fitted to measured formation enthalpies.", "In our tests on fluorides of Cr and Co, the method favoured the metal's higher valence by about 0.2 eV per metal atom, which bears on the energy above the hull.", "A label such as V1 counts that element's sites, in the structure's order.", "The formation energy is relative to V's fitted energy, O₂'s fitted energy and F₂'s fitted energy.", "In our tests on five chlorides and bromides, the gap in r²SCAN with a U was up to 1.5 eV too narrow. We have tested no fluoride, whose gap may be several eV too narrow.", "r²SCAN+U+rVV10 can choose the wrong magnetic order, or give one to a crystal that really has none.", "A U can give moments to a compound with one d electron that really has none, as it does the metal SrVO₃, and VO₂, whose ions really pair."], "caution": "Some of these results are doubtful; see the notes after them.", "structure": {"cell": {"a": 9.655, "b": 5.97, "c": 7.043, "beta": 135.95}, "sites": [["V", "2a", 0, 0, 0], ["V", "2a", 0.4899, 0, 0.4604], ["O", "2a", 0.1154, 0, 0.3063], ["F", "2a", 0.2363, 0, 0.076], ["F", "2a", 0.6308, 0, 0.391], ["F", "2a", 0.7359, 0, 0.8452], ["F", "4b", 0.4425, 0.269, 0.4855], ["F", "4b", 0.4557, 0.2282, 0.8817]], "relaxed_in": "r²SCAN+U+rVV10 (U = 1 eV on V)", "before_relaxation": {"source": "a calculated one from the Alexandria database", "space_group": "Cm", "cell": {"a": 9.568, "b": 7.55, "c": 6.731, "beta": 133.06}, "sites": [["V", "2a", 0, 0, 0], ["V", "2a", 0.4906, 0, 0.4382], ["O", "2a", 0.1003, 0, 0.3104], ["F", "2a", 0.2325, 0, 0.0641], ["F", "2a", 0.6172, 0, 0.3321], ["F", "2a", 0.7316, 0, 0.8221], ["F", "4b", 0.4451, 0.2179, 0.4713], ["F", "4b", 0.4611, 0.2786, 0.8856]]}}, "values": {"formation_energy_eV_per_atom": -2.767, "energy_above_hull_meV_per_atom": 74, "band_gap_eV": 1.63, "gap_is_direct": false, "least_direct_gap_eV": 1.74, "density_g_per_cm3": 2.95, "volume_Å3_per_atom": 14.11, "magnetic_order": "ferromagnetic", "kind_of_order_is_decided_in_this_method": false, "net_moment_μB_per_formula_unit": 1.0, "dimensions_of_bonding": 1, "is_polar": true, "nearest_neighbours_Å": {"V–O": 1.56, "V–F": 1.71}, "neighbours": {"V1": "1 O at 1.56 Å and 4 F (2 at 1.73, 1 at 1.92 and 1 at 1.93 Å)", "V2": "5 F at 1.71 to 1.95 Å", "O": "1 V at 1.56 Å", "F1 and F3": "2 V at 1.92 to 1.95 Å (116 to 126° apart)", "F2, F4 and F5": "1 V at 1.71 to 1.75 Å"}, "shortest_distances_of_other_pairs_Å": {"V–V": 3.29}, "lowest_mixture_of_other_formulas": [{"formula": "VF4", "space_group": "P2_1/c", "share_of_atoms": 0.5, "formation_energy_eV_per_atom": -2.982}, {"formula": "VOF3", "space_group": "P2_1/c", "share_of_atoms": 0.5, "formation_energy_eV_per_atom": -2.7, "structure_is_from": "our own calculations"}], "energy_above_that_mixture_meV_per_atom": 74}, "notes_on_the_results": {"notes": ["DFT reaches this structure both by itself and after a learned potential has taken the relaxation's first steps. No distortion of lower symmetry was looked for, except any that an order of spins or orbitals brings, so the crystal may be unstable against one.", "The hull is built from a list of measured and predicted phases of these elements, in the same method. Most of those were relaxed by a learned potential and then loosely by DFT, which in a few left the potential's cell as it was. Where a further search of such a phase's structure and magnetic order ended lower and lowers the hull, that result counts.", "Another state ties with parallel spins, which are shown by convention.", "The lowest orders that were compared lie within 1 meV per magnetic atom of each other, so in this method the crystal would order only below about 10 K, if at all, unless other pairs of spins couple more strongly.", "The crystal's relaxation moved far from the starting structure.", "Through its 1 O and 4 F, V1 shares corners with 2 V (V–F–V 116 to 126°). Through its 5 F, V2 shares corners with 2 V (V–F–V 116 to 126°).", "The strongest bonds, judged by their lengths, form chains, and the shortest contact between those is F–F at 2.71 Å.", "Another structure of this formula, one from the Materials Project in space group Pc, lies 47 meV per atom below the crystal. That structure has a formation energy of −2.814 eV per atom and 11.5 Å³ per atom, and is listed with 20 atoms in its primitive cell. On its own mesh of k-points, that structure's gap is 1.4 eV in r²SCAN+U+rVV10 (a full calculation may find another magnetic order, and a gap that differs by about 1 eV).", "The magnetic order is undecided, since the lowest states are too close to rank with confidence.", "The gap depends on the order: in r²SCAN+U+rVV10 and on the same k-points, another state, with opposed spins and no net moment, has a gap that is 0.11 eV wider.", "Occupations of the d shells' natural orbitals, out of 1 for each spin, with U = 1 eV on V: V1, 0.39, 0.35, 0.32, 0.28, 0.19 in both spins; V2, majority 0.98, 0.30, 0.27, 0.23, 0.20 and minority 0.27, 0.23 × 2, 0.17, 0.11.", "The electrons with a U may settle in several states, and this is the lowest that a search found in this cell.", "The band gap is indirect, from a point near k = (0, 0.38, 0.5) to a point near k = (0, 0.6, 0). Both edges of the gap belong to the majority spin. The least direct gap within one spin lies at the zone-boundary point k = (0.5, 0.5, −0.5). Here k is in the reciprocal axes of the conventional cell."]}, "run_times": {"relaxation_and_ground_state": ["The learned potential PET-OMat, first guess at the structure, which DFT may not use (10 atoms): 9 s on 4 vCPUs (AMD EPYC).", "r²SCAN+U+rVV10 single point, 9 runs (10 atoms): from 8 s (4×4×4 k-mesh, light settings) to 20 s (60 k-points, spin-polarised) on 4 vCPUs (AMD EPYC), summing to 2.1 min.", "r²SCAN+U+rVV10 single point, 11 runs (spin-polarised, light settings): from 9 s (10 atoms, 180 k-points) to 25 s (20 atoms, 90 k-points) on 16 vCPUs (AMD EPYC), summing to 2.8 min.", "r²SCAN+U+rVV10 search for the lowest filling of the orbitals, 3 runs (10 atoms, spin-polarised, light settings): from 16 s (3×3×3 k-mesh) to 53 s (16 k-points) on 4 vCPUs (AMD EPYC), summing to 2.0 min.", "r²SCAN+U+rVV10 relaxation, 10 runs (spin-polarised): from 7 s (10 atoms, 45 k-points, 2 steps) to 1.8 min (40 atoms, 90 k-points, 2 steps) on 16 vCPUs (AMD EPYC), summing to 5.2 min.", "r²SCAN+U+rVV10 single point with band energies, 2 runs (10 atoms, 360 k-points, spin-polarised): 15 s (bands at 41 k-points) and 23 s (bands at 108 k-points) on 16 vCPUs (AMD EPYC).", "Together these used 2.6 vCPU-hours."]}}